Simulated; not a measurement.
{"formula": "SrAg2GeS4", "space_group": "Pmn2_1", "property": "band gap", "method": {"name": "HSE06, without phonons or spin–orbit coupling, but for the values that name the coupling", "program": "dft", "known_error": "In our tests on 80 compounds of Cu or Ag, HSE06 missed the measured gap by 0.35 eV on average, and was usually too narrow."}, "notes": ["Coordinates of k are in the reciprocal axes of the conventional cell."], "caution": "The crystal's structure or ground state is in some doubt; see the notes after the results.", "values": {"band_gap_eV": 2.33, "gap_type": "indirect", "valence_top_at": "zone-boundary point k = (0, 0.5, 0)", "conduction_bottom_at": "Γ", "least_direct_gap_eV": 2.72, "least_direct_gap_at": "Γ", "band_gap_with_spin_orbit_eV": 2.33}, "measured": ["Measured on Ag2SrGeS4 (tetragonal): band gap 1.73 eV."], "structure": {"cell": {"a": 9.38, "b": 6.317, "c": 6.338}, "sites": [["Ag", "4b", 0.251, 0.2232, 0], ["Sr", "2a", 0, 0.2456, 0.4689], ["Ge", "2a", 0, 0.6892, 0.0132], ["S", "2a", 0, 0.3467, 0.9382], ["S", "2a", 0, 0.7218, 0.3636], ["S", "4b", 0.1964, 0.8314, 0.8893]], "relaxed_in": "r²SCAN+rVV10", "starting_structure": "a calculated one from the Alexandria database"}, "ground_state": {"method": "r²SCAN+rVV10", "program": "dft", "energy_above_hull_meV_per_atom": 52, "band_gap_eV": 1.66, "magnetic_order": "none"}, "notes_on_the_results": {"notes": ["Spin–orbit coupling doesn't change the gap in r²SCAN on this structure, and so is taken not to change HSE06's.", "The remaining notes are on the crystal's structure and ground state.", "The crystal lies 52 meV per atom above another structure of this formula, one from OQMD in space group I222."]}, "run_times": {"this_property": ["HSE06 single point with band energies (16 atoms, 24 k-points, bands at 4 k-points): 23 s on 16 vCPUs (AMD EPYC).", "r²SCAN single point, 2 runs (16 atoms): 22 s (24 k-points) and 45 s (100 k-points) on 4 vCPUs (Intel Xeon).", "r²SCAN single point with band energies (16 atoms, 24 k-points, bands at 67 k-points): 15 s on 16 vCPUs (AMD EPYC).", "r²SCAN single point with band energies (16 atoms, 24 k-points, bands at 18 k-points): 30 s on 4 vCPUs (Intel Xeon).", "r²SCAN+SOC single point with band energies (16 atoms, 24 k-points, with a search for the band edges over many further k-points): 98 s on 16 vCPUs (AMD EPYC).", "Together these used 43 vCPU-minutes.", "Of these, the runs added for a study of the band edges with spin–orbit coupling (methods run: r²SCAN, r²SCAN+SOC) used 37 vCPU-minutes.", "A calculation may also rest on runs that weren't added for it."]}}